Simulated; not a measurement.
{"step": "H in the O vacancy → the vacancy + H on a nearby anion, in a cell of charge +1", "site": "a vacancy of O", "place": "2.5 Å into the amorphous Al₂O₃ from interface 1, the upper (001) face of Ge under Al₂O₃", "stack": "Al₂O₃ on Ge(001)", "series": ["the step H in the O vacancy → the vacancy + H on a nearby anion, in a cell of charge +1, at the O vacancy of amorphous Al₂O₃ in a stack of Al₂O₃ on Ge(001), by its depth at interface 1, the upper (001) face of Ge under Al₂O₃"], "model": "The clean cell has 242 atoms and is 11.4 × 11.4 Å in the plane. It repeats 17 Å of Ge and 13 Å of amorphous Al₂O₃, with no vacuum. The cell is a periodic stack of 17 Å of Ge(001), at its own r²SCAN lattice in the plane, and 13 Å of amorphous Al₂O₃, of about 3.1 g/cm³. The channel's two faces have 25 Ge–O and 4 Ge–H bonds, and 2 Ge–Ge between their own atoms. The film has just enough oxygen to close every shell. The learned potentials NEP89 and PET-MAD melted the film and cooled it over about 140 ps, with restraints that kept the faces' chosen bonds, the layers and a small dipole, and kept it from crystallising. It was chosen from several such quenches for a clean gap and a weak field in the channel, in r²SCAN. r²SCAN made and undid 12 defects in it, to let it settle, and relaxed its atoms and its period. A real interface has many local structures, and this is only one model. ", "method": "Plane-wave PAW DFT in our DFT code, with waves that fade out about a cutoff of 510 eV and end at 561, the one k-point (¼, ¼, ¼) and 0.01 eV of Gaussian smearing. A model of springs sketched routes for this step, with its possible partners and the sides from which they meet. A learned potential followed those, and proposed 4 routes. The meta-GGA r²SCAN took a single point at each one's top, and relaxed the ends of the lowest 2, with all atoms free in a fixed lattice. It ran a climbing-image nudged elastic band of five inner images on 2 of them, and the one with about the lowest top is given, with a preference for the named bonds and for low ends. The screened hybrid HSE06 then relaxed that route's ends and band again. The values in the double range-separated hybrid HISS are single points on HSE06's structures. A charge's periodic images are removed by this study's own solution of Komsa and Pasquarello's model for layered dielectrics. A band edge is the bulk's in the same functional, lined up by the potential in its layer. Every functional's start, top and end were solved with a search for lower electronic states. This is one step at one site of one model, and another mechanism can be lower. The energies have no vibrations, tunnelling or temperature.", "known_errors": "Against 10 measured activation energies of H₂'s reaction with dangling bonds and of the H's loss, with zero-point terms, HSE06 was 0.35 eV off on average (16% of their size). That missed our marks, but beat predicting no change between like cases. The others' mean misses were: HISS 0.36 eV (17%), r²SCAN 0.39 eV (18%). At the Si and Ge of a channel, its barriers counted from H₂ in the gas were on average 0.33 eV too low (21%), and its energies to free an H atom 0.48 eV too high (18%). Some of the measured barriers count from H₂ dissolved in the oxide, which could move that first error by 0.1 eV (6%) either way. Those are all in Si, SiGe, SiC or SiO₂, and no other material's, passivant's or step's energy was checked. In 162 cases drawn at random, a wider search from another seed found a top over 0.1 eV lower in r²SCAN for 11, by up to 1.05 eV (65% of its barrier). In 124 cases, VASP's r²SCAN barrier on the same structures differed by 0.01 eV on average (0.9%).", "notes": ["In HSE06 the program warned that an end may lie above its minimum, which would make the barrier from it too low.", "In HSE06 and r²SCAN the path passes a well of at least 0.32 eV, so it is more than one step, and only one of its tops was climbed.", "In HSE06 the path dips at least 0.18 eV under its start on that side of the top, so the barrier from that dip is higher.", "In HSE06 the path dips at least 0.32 eV under its end on that side of the top, so the barrier from that dip is higher.", "HSE06's band came to another top than r²SCAN's, with an atom over 0.4 Å away. So their barriers differ by the route as well as by the functional, and the top's vibrations aren't those of HSE06's."], "conventions": "The reaction energy is the end's less the start's. Each is this route's own local minimum, with the reactants or the products side by side, and their lowest form can lie well under it. Atoms keep their numbers in the clean stack, but for added ones and the site's own H, which follow those, and z runs across the layers. Each near atom is given in one periodic image, so a bond may cross the cell's edge. An IAO charge is an atom's charge in our DFT code's intrinsic atomic orbitals. This thin cell's gap is wider than the bulk's, so it can hold a carrier on atoms that it would leave in a thick layer.", "bonds_in_HSE06": {"broken": ["Al133–O182", "Al133–H243"], "formed": ["O182–H243"]}, "barrier_eV": {"HSE06": 2.18, "HISS": 2.33, "r²SCAN": 2.54}, "reverse_barrier_eV": {"HSE06": 0.13, "HISS": 0.12, "r²SCAN": 0.31}, "reaction_energy_eV": {"HSE06": 2.05, "HISS": 2.21, "r²SCAN": 2.23}, "agreement_of_the_functionals": {"all_give_the_reaction_energy_one_sign": true}, "paths": {"HSE06": {"distance_along_it_angstrom": [0.0, 1.37, 2.83, 4.54, 5.97, 7.51, 8.84], "uncorrected_energy_eV": [0.0, -0.18, 0.57, 2.17, 2.04, 1.73, 2.05], "lengths_angstrom": {"Al133–O182": [1.83, 1.83, 3.07, 3.01, 3.09, 2.97, 2.97], "Al133–H243": [1.59, 1.58, 1.58, 1.86, 2.24, 3.53, 3.61], "O182–H243": [2.69, 2.65, 2.73, 1.24, 0.98, 0.96, 0.96]}}, "r²SCAN": {"distance_along_it_angstrom": [0.0, 1.69, 3.12, 5.02, 6.58, 7.72, 8.82], "uncorrected_energy_eV": [0.0, 0.88, 0.56, 2.11, 2.54, 2.41, 2.22], "lengths_angstrom": {"Al133–O182": [1.83, 2.74, 3.13, 3.13, 3.11, 3.02, 2.99], "Al133–H243": [1.59, 1.58, 1.57, 2.15, 2.16, 2.71, 3.62], "O182–H243": [2.7, 2.67, 2.7, 1.03, 1.01, 0.97, 0.97]}}}, "hydrogen's_vibrations_in_r²SCAN": {"moving_atoms_with_all_others_held": ["H243"], "harmonic_modes_per_cm": {"start": [623, 769, 1855], "top": [542, 1170, 2656], "end": [409, 977, 3647]}, "note": "The top's unstable mode needs atoms that are held here, so it isn't among these, and the top's zero-point term keeps a mode too many.", "zero_point_energy_to_add_eV": {"barrier": {"H": 0.069, "D": 0.049}, "reverse_barrier": {"H": -0.041, "D": -0.029}, "reaction_energy": {"H": 0.111, "D": 0.078}}}, "rates": {"about": "Estimates as (kT/h) exp(−barrier/kT), with any zero-point term above, and with no entropy or tunnelling. They are for atoms that already lie as at that end, so the supply of a reactant isn't in them. A barrier under 0.15 eV has none, nor has a path with no top between its ends, or an end that is held or that lies over a dip. The isotope ratio is from the harmonic partition functions of the modes above. An error of 0.1 eV is a factor of 18 at 125 °C, and of 6 at 400 °C.", "forward at 125 °C": {"log10_per_second": {"r²SCAN": -20.1}, "rate_over_that_with_D_for_every_moving_H": 0.6}, "forward at 400 °C": {"log10_per_second": {"r²SCAN": -6.4}, "rate_over_that_with_D_for_every_moving_H": 0.8}, "reverse at 125 °C": {"log10_per_second": {"r²SCAN": 9.5}, "rate_over_that_with_D_for_every_moving_H": 1.5}, "reverse at 400 °C": {"log10_per_second": {"r²SCAN": 11.1}, "rate_over_that_with_D_for_every_moving_H": 1.3}}, "electrons_in_HSE06": {"gap of Ge, eV": 0.67, "start": {"iao_charges": {"H243": -0.23, "Al133": 1.12, "Al168": 1.37, "O182": -0.9}}, "top": {"iao_charges": {"H243": 0.15, "Al133": 0.75, "Al168": 1.36, "O182": -0.86}, "localised orbitals over the valence edge of Ge": [{"eV": -0.15, "spin": "both", "filling": 1.0, "largest_shares": {"H243": 0.27, "Al133": 0.27, "O182": 0.16, "O198": 0.04}}]}, "end": {"iao_charges": {"H243": 0.41, "Al133": 0.6, "Al168": 1.35, "O182": -0.78}, "localised orbitals over the valence edge of Ge": [{"eV": -0.26, "spin": "both", "filling": 1.0, "largest_shares": {"Al133": 0.56}}]}}, "ends_in_HSE06": {"start": [{"atom": "H243", "bonds_angstrom": {"Al133": 1.585}}, {"atom": "Al133", "bonds_angstrom": {"H243": 1.585, "O198": 1.787, "O182": 1.828, "O99": 1.837}, "bond_angles_degrees": [94.6, 102.7, 104.0, 104.4, 123.4, 130.3]}, {"atom": "Al168", "bonds_angstrom": {"O100": 1.717, "O200": 1.769, "O167": 1.85, "O186": 1.878}, "bond_angles_degrees": [85.7, 103.9, 104.8, 110.8, 118.7, 123.7]}, {"atom": "O182", "bonds_angstrom": {"Al133": 1.828, "Al161": 1.842, "Al242": 1.863}, "bond_angles_degrees": [99.4, 119.2, 121.7]}], "end": [{"atom": "H243", "bonds_angstrom": {"O182": 0.962}}, {"atom": "Al133", "bonds_angstrom": {"O198": 1.871, "O99": 1.879}, "bond_angles_degrees": [101.7]}, {"atom": "Al168", "bonds_angstrom": {"O100": 1.722, "O200": 1.775, "O167": 1.861, "O186": 1.885}, "bond_angles_degrees": [84.8, 101.5, 102.7, 110.2, 119.0, 126.4]}, {"atom": "O182", "bonds_angstrom": {"H243": 0.962, "Al161": 1.848, "Al242": 1.881}, "bond_angles_degrees": [106.2, 112.8, 131.7]}]}, "near_atoms_in_HSE06_angstrom": {"start": {"H243": [1.46, 1.14, 0.31], "O182": [-0.6, -0.59, 0.21], "Al133": [1.01, -0.13, -0.52], "Al242": [-1.54, 0.67, 1.21], "Al161": [-0.15, -2.24, 0.91], "H102": [-0.32, -1.55, -2.09], "O198": [1.73, -1.75, -0.32], "O231": [-0.17, 0.61, 2.58], "O200": [-1.29, 2.41, 0.7], "O178": [1.06, -1.82, 2.14], "Al238": [1.41, -0.19, 2.8], "O99": [1.43, 0.35, -2.25], "Ge91": [0.38, -0.86, -3.27], "O130": [-3.21, 0.8, 0.29], "Al175": [2.73, -1.89, 1.23], "O193": [3.01, -0.28, 2.04], "O223": [0.08, -3.72, -0.17], "O103": [3.45, 2.24, -1.48], "Al168": [-0.1, 3.69, 0.41], "O211": [-2.54, 0.17, 2.7], "O134": [-1.55, -3.12, 1.56], "O100": [0.35, 4.23, -1.16], "O186": [1.32, 3.91, 1.62]}, "top, those over 0.1 Å from the start": {"H243": [0.0, 0.0, 0.0], "O182": [-0.98, -0.67, 0.36], "Al133": [1.7, 0.17, -0.73], "Al242": [-1.68, 0.68, 1.3], "Al161": [-0.31, -2.21, 0.95], "H102": [-0.26, -1.57, -2.0], "O198": [1.96, -1.63, -0.45], "O178": [1.03, -1.79, 2.02], "O99": [1.65, 0.18, -2.59], "Ge91": [0.35, -0.95, -3.26], "O130": [-3.35, 0.95, 0.29], "O193": [2.99, -0.24, 1.96], "O223": [0.06, -3.6, -0.2], "O103": [3.03, 1.55, -1.18], "O211": [-2.63, 0.24, 2.78], "O134": [-1.6, -3.21, 1.58], "O100": [0.38, 4.1, -1.2]}, "end, those over 0.1 Å from the start": {"H243": [-1.87, -1.09, -0.17], "O182": [-1.14, -0.85, 0.4], "Al133": [1.51, 0.12, -0.54], "Al242": [-1.65, 0.72, 1.29], "Al161": [-0.17, -2.32, 0.97], "H102": [-0.18, -1.37, -1.98], "O99": [1.77, 0.32, -2.39], "Ge91": [0.49, -0.79, -3.23], "O103": [3.5, 2.32, -1.57], "O211": [-2.61, 0.25, 2.78], "O134": [-1.52, -3.26, 1.65]}}, "other_routes_in_r²SCAN": ["Its top lies 0.28 eV over the given one's."], "run_times": ["r²SCAN relaxation in our DFT code (242 atoms): 102 s on 16 vCPUs (AMD EPYC).", "r²SCAN single point with a search for lower states in our DFT code, 4 runs (242 atoms): 150 to 480 s each on 16 vCPUs (AMD EPYC, Intel Xeon).", "sketches of the reaction's routes from a model of springs: 5 s on 2 vCPUs (AMD EPYC).", "searches for saddles and their ends with a learned potential, and not DFT (242 atoms): 42 s on one shared H100.", "r²SCAN single point in our DFT code, 4 runs (242 atoms): 69 to 125 s each on 16 vCPUs (AMD EPYC, Intel Xeon).", "r²SCAN relaxation of a reaction's end in our DFT code, 4 runs (242 atoms): 145 to 179 s each on 16 vCPUs (AMD EPYC, Intel Xeon).", "r²SCAN elastic band in our DFT code, 2 runs (242 atoms): 563 to 1,598 s each on 32 vCPUs (AMD EPYC, AMD EPYC 9755).", "HSE06 relaxation in our DFT code (242 atoms): 231 s on 32 vCPUs (AMD EPYC).", "HSE06 single point with a search for lower states in our DFT code, 3 runs (242 atoms): 50 to 61 s each on one H100.", "HSE06 relaxation of a reaction's end in our DFT code, 2 runs (242 atoms): 176 to 715 s each on 32 vCPUs (AMD EPYC, Intel Xeon).", "HSE06 elastic band in our DFT code (242 atoms): 14,469 s on 32 vCPUs (Intel Xeon).", "HSE06 single point with a search for lower states in our DFT code (242 atoms): 1,277 s on 32 vCPUs (AMD EPYC).", "HISS single point with a search for lower states in our DFT code (242 atoms): 65 s on one H100.", "HISS single point with a search for lower states in our DFT code (242 atoms): 83 s on one H200.", "HISS single point with a search for lower states in our DFT code, 2 runs (242 atoms): 2,333 to 2,429 s each on 32 vCPUs (AMD EPYC, Intel Xeon).", "r²SCAN displacements of hydrogen in our DFT code, 3 runs (242 atoms): 237 to 389 s each on 16 vCPUs (AMD EPYC, Intel Xeon)."]}